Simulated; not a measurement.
{"formula": "Hf3Co2Zn", "space_group": "P4/mmm", "property": "altermagnetism and spin splitting", "method": {"name": "r²SCAN", "program": "dft", "known_error": "Its classing of a given order agreed with a second analysis for all 137 antiferromagnets in our tests, so it is as sure as the calculated order and structure."}, "notes": ["The values leave out spin–orbit coupling.", "The remaining notes are on the crystal's structure and ground state.", "r²SCAN puts the magnetic metals Cr, Fe and Co too low in energy beside many of their compounds, so one that has been made can seem unstable, most of all where that element is among its competing phases.", "r²SCAN can give a metal moments that are too large, or that the real one lacks, and can choose the wrong order."], "values": {"is_altermagnet": false, "largest_spin_moment_within_a_sphere_μB": 1.49}, "structure": {"cell": {"a": 3.183, "c": 9.786}, "sites": [["Hf", "1a", 0, 0, 0], ["Hf", "2g", 0, 0, 0.3233], ["Co", "2h", 0.5, 0.5, 0.1644], ["Zn", "1d", 0.5, 0.5, 0.5]], "relaxed_in": "r²SCAN", "starting_structure": "a calculated one from the Alexandria database"}, "ground_state": {"method": "r²SCAN", "program": "dft", "energy_above_hull_meV_per_atom": 15, "magnetic_order": "antiferromagnetic"}, "notes_on_the_results": {"notes": ["In the calculated order, spins are parallel out to 6.37 Å, and opposed in all of the Co–Co pairs at 6.57 Å and in none at 7.12 Å. The real crystal's pattern can be another.", "It isn't an altermagnet, since a translation takes one spin's atoms to the other's, which makes the two spins' bands the same at every k-point. None of the orders that were searched is one."]}}